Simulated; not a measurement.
{"formula": "BaCuScS3", "space_group": "Cmcm", "property": "barrier to an ion's migration", "of": {"ion": "Cu", "charge": 1, "mechanism": "vacancy", "path": "the easiest"}, "method": {"name": "HSE06 in a supercell, on paths from nudged elastic bands in the learned potential PET-MAD", "program": "The DFT code, with UPET 0.3.1 and ASE 3.30 for the paths", "known_error": "In our tests on 21 barriers of charged defects in insulators, nearly all of them vacancies, HSE06 missed the measured one by 0.16 eV on average and was too low in 17, where r²SCAN missed by 0.13 eV."}, "notes": ["The barrier is the least energy, above the lowest form of one isolated vacancy, at which the hops that were found join into an endless path. The energy to make the vacancy, its binding to other defects, and zero-point motion are left out.", "The supercell has 72 atoms and repeats every 11.7 Å, with the crystal's lattice held. The vacancy is made by removing Cu⁺, against a uniform background charge, so no polaron goes with it. The lattice is r²SCAN's, and HSE06's own could give another barrier. The potential has no notion of charge, so its own energies may be those of another charge.", "The potential's own figures and the size corrections come from structures that the learned potential PET-MAD relaxed and DFT didn't. The potential was trained on r²SCAN, and has no notion of charge.", "Each energy has its own size correction, for the strain between the defect and its periodic copies, which the potential finds in a cell of 288 atoms.", "HSE06 samples the supercell's whole zone with one special k-point.", "The search follows a limited number of forms and hops, and can miss a lower path.", "Fixed settings of the search for hops, unless a run says otherwise: BFGS relaxes the defect's forms to 0.015 eV/Å or for 150 steps, whichever comes first. Each hop is first relaxed halfway along, in up to 5 of the roomiest ways past the atoms in between. Only hops that may bear on a barrier, and a few more, get a band, by one of those ways. Another way gets one only if its middle lies below that band's top, so a lower way can be missed. A band starts with 5 to 9 images between its ends, and has springs of 1 eV/Å² and the improved tangent. FIRE moves it to 0.3 eV/Å or for 25 steps, and then, with its top image climbing and looser limits for the others, to 0.04 eV/Å or for 80 steps. A band that passes a resting place is split there. A top image that hasn't settled is then moved on its own, by BFGS. A hop is given up if its ends relax to other places, if over 0.12 eV/Å is left on its top image, or if an atom jumps over 2.2 Å between images. In a larger cell BFGS relaxes each form and saddle to 0.01 eV/Å or for 110 steps, with a saddle kept from moving along its unstable mode, or along its band if none is found. It counts as lost there if its fastest atom's distance to one of its 4 nearest neighbours changes by over 0.3 Å. Any band still running 120 minutes into the search is stopped, and so is any relaxation at 180 minutes.", "Fixed settings of the denser bands in PET-MAD: up to 12 hops that still have no saddle, and may decide the easiest path or the barrier that was asked for, get such bands from two starts, and keep the lower. Those have 7 to 35 images between their ends, whatever number the run has set, and springs of 5 eV/Å². FIRE moves them whole for up to 250 steps, and only then do their top images climb, by BFGS. They are given up 220 minutes into the search, and in this potential the search's other two limits on time are 180 minutes longer than usual.", "Fixed settings of DFT's correction of a hop: it takes up to 10 quasi-Newton steps, which start from the potential's force constants and move no atom over 0.2 Å. They end once the next is predicted to change the energy by under 0.02 eV, or 0.06 after the last that is allowed, and that change is added. A saddle whose first forces reach 0.15 eV/Å (rms) is also tested by a step off it, if any step is left. HSE06 takes its own such steps after the semilocal functional's, from that one's geometry and force constants wherever it has settled the cell.", "The remaining notes are on the crystal's structure and ground state.", "r²SCAN puts Cu's and Ag's filled d levels too high, so such a compound's gap is typically 0.6 to 1.1 eV too narrow, and can close."], "structure": {"cell": {"a": 3.894, "b": 13.446, "c": 9.804}, "sites": [["Ba", "4c", 0, 0.256, 0.25], ["Cu", "4c", 0, 0.5329, 0.25], ["Sc", "4a", 0, 0, 0], ["S", "4c", 0, 0.9375, 0.25], ["S", "8f", 0, 0.3732, 0.5544]], "relaxed_in": "r²SCAN", "starting_structure": "a calculated one from the Materials Project"}, "values": {"barrier_eV": 1.99, "path_crosses_the_crystal": "along a", "hops_calculated_in_DFT": [{"between": "two Cu sites", "length_Å": 3.89, "direction": "along a", "saddle_above_the_lowest_form_eV": 1.99}, {"between": "two Cu sites", "length_Å": 4.98, "direction": "in the bc plane", "saddle_above_the_lowest_form_eV": 2.44}], "neighbours_of_the_moving_ion": {"at_the_limiting_saddle": "1 S at 2.19 Å, 2 more S at 2.63 Å and 2 Sc at 2.69 to 2.77 Å", "nearest_other_atom_there": "S at 2.73 Å", "nearest_S_there_had_they_not_moved": "1.89 Å", "nearest_S_when_it_is_on_its_lattice_site": "4 at 2.30 to 2.33 Å"}, "size_correction_in_the_barrier_eV": 0.0, "by_the_learned_potential_alone": {"barrier_eV": 2.04, "energies_along_the_limiting_hop_without_size_correction_eV": [0.0, 0.3, 0.88, 1.65, 2.04, 1.64, 0.87, 0.3, 0.0], "limiting_hop_bows_by_Å": 0.6}}, "ground_state": {"method": "r²SCAN", "program": "dft", "energy_above_hull_meV_per_atom": 0, "magnetic_order": "none"}, "notes_on_the_results": {"notes": ["For comparison, r²SCAN by the DFT code puts the limiting saddle 2.05 eV above the same form of the vacancy, with the same correction for the cell's size, where HSE06 has 1.99. r²SCAN's forces were already small for the vacancy and the saddle, which it left as the potential had relaxed them.", "On the vacancy as the potential had relaxed it, HSE06 found forces of 0.14 eV/Å (rms), and took 1 step, which moved atoms by up to 0.04 Å. On the saddle as the potential had relaxed it, HSE06 found forces of 0.15 eV/Å (rms), and took 1 step, which moved atoms by up to 0.05 Å.", "In the supercell the potential has 2.04 eV for the saddle that limits its own easiest path, and on the same structures, with no atom moved, a second potential, PET-OMat, has 2.00 eV."]}, "run_times": {"this_property": ["HSE06 single point, 7 runs: from 12 s (12 atoms, 24 k-points) to 75 s (71 atoms, 1 k-point, charged cell) on 16 vCPUs (AMD EPYC), summing to 7.2 min.", "r²SCAN single point, 4 runs: from 7 s (12 atoms, 24 k-points) to 34 s (71 atoms, 1 k-point, charged cell) on 4 vCPUs (AMD EPYC), summing to 1.7 min.", "The learned potential PET-MAD, relaxations and nudged elastic bands for a vacancy's hops, then single points of the smaller cell in PET-OMat (71 atoms, at least 2 paths, minima and saddles relaxed again with 287 atoms): 3.6 min on 16 vCPUs (AMD EPYC).", "The learned potential PET-MAD, finite-difference Hessian to precondition DFT's steps, 3 runs (71 atoms): 46 to 78 s each on 4 vCPUs, summing to 2.9 min.", "Together these used 3.2 vCPU-hours."]}}